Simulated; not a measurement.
{"formula": "Mg5CrSe6", "space_group": "C2/m", "property": "band gap and magnetic moments under pressure", "method": {"name": "r²SCAN, from cells of slightly less and more volume with the shape and atoms relaxed, at 0 K", "program": "dft", "known_error": "In our tests of r²SCAN on nine mostly stiff crystals without moments, the gap's dE/d ln V was on average 1.0 eV from the measured one and its dE/dP 7 meV per GPa, though a soft crystal's error per GPa can be many times that, and those tests say nothing of a magnet's slopes."}, "notes": ["The remaining notes are on the crystal's structure and ground state.", "r²SCAN can choose the wrong magnetic order, or give one to a crystal that really has none.", "r²SCAN puts the magnetic metals Cr, Fe and Co too low in energy beside many of their compounds, so this crystal's energy above the hull may be too high."], "caution": "Some of these results are doubtful; see the notes after them.", "structure": {"cell": {"a": 6.655, "b": 11.627, "c": 6.652, "beta": 108.62}, "sites": [["Mg", "2a", 0, 0, 0], ["Mg", "4g", 0, 0.3332, 0], ["Mg", "4h", 0, 0.1682, 0.5], ["Cr", "2d", 0, 0.5, 0.5], ["Se", "4i", 0.2593, 0, 0.741], ["Se", "8j", 0.2543, 0.3341, 0.7522]], "relaxed_in": "r²SCAN", "starting_structure": "a calculated one from the Alexandria database"}, "values": {"gap_slope_with_pressure_meV_per_GPa": -13.6, "gap_slope_with_log_volume_eV": 0.91, "least_direct_gap_slope_with_log_volume_eV": 0.84, "log_moment_slope_with_log_volume": 0.13, "hydrostatic_bulk_modulus_GPa": 67.0}, "ground_state": {"method": "r²SCAN", "program": "dft", "energy_above_hull_meV_per_atom": 45, "band_gap_eV": 0.33, "magnetic_order": "antiferromagnetic"}, "notes_on_the_results": {"notes": ["With 1% less and more volume (steps of 0.01 in ln V), and the shape and atoms relaxed, in the same magnetic order, the pressure changes by +0.68 and −0.66 GPa, which is a bulk modulus of 67.0 GPa. Each 1% of volume changes a by 0.32%, b by 0.35% and c by 0.32%, and the angles too.", "The r²SCAN gap changes by −9 meV when squeezed and by +9 meV when stretched, so dE/d ln V is 0.91 eV and dE/dP is −13.6 meV per GPa.", "The least direct gap changes by −9 meV when squeezed and by +8 meV when stretched, so its dE/d ln V is 0.84 eV and its dE/dP is −12.5 meV per GPa.", "The integral of the spin density's size, which is 0.36 μB per atom, changes by −0.13% when squeezed and by +0.13% when stretched, so d ln m/d ln V is 0.13.", "Its elastic constants didn't settle whether the structure is mechanically stable, and these results are for it with its symmetry kept.", "A slope of under 1 eV in the volume is within the method's error, so even its sign is unsure.", "The remaining notes are on the crystal's structure and ground state.", "Without a U, the gap in r²SCAN of a compound with moments on an open d shell can be several times too narrow."]}, "run_times": {"this_property": ["r²SCAN relaxation in a fixed cell, 7 runs (24 atoms, 90 k-points, spin-polarised): from 32 s (1 step) to 70 s (4 steps) on 16 vCPUs (AMD EPYC), summing to 6.5 min.", "r²SCAN single point with band energies, 3 runs (24 atoms, 90 k-points, spin-polarised): from 37 s (bands at 33 k-points) to 45 s (bands at 45 k-points) on 16 vCPUs (AMD EPYC), summing to 2.0 min.", "Together these used 2.3 vCPU-hours."]}}